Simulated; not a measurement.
{"formula": "CaZrO3", "space_group": "Pm-3m", "property": "relaxed structure and ground state", "method": {"name": "LDA", "program": "dft", "in_general": "The crystal is relaxed with density functional theory in a plane-wave PAW code, using LDA, the local density approximation, with spin. DFT starts from a learned potential's guess (PET-MAD or PET-OMat) where that lies near the starting structure, and from the starting structure too where the guess goes far. A few collinear magnetic orders are tried wherever a moment survives, and the relaxation keeps the starting symmetry unless such an order lowers it. All this is at 0 K, for perfectly ordered crystals, without zero-point energy, spin–orbit coupling, a Hubbard U or long-range dispersion forces.", "caveats": ["Its PAW files were made for PBE, and in tests two programs' LDA formation energies typically differed by 0.01 eV per atom, and by 0.02 in oxides."]}, "values": {"volume_Å3_per_atom": 13.43, "density_g_per_cm3": 4.44, "formation_energy_eV_per_atom": -3.441, "band_gap_eV": 3.29, "least_direct_gap_eV": 3.53, "magnetic_order": "none"}, "structure": {"cell": {"a": 4.064}, "sites": [["Ca", "1a", 0, 0, 0], ["Zr", "1b", 0.5, 0.5, 0.5], ["O", "3c", 0, 0.5, 0.5]], "relaxed_in": "LDA", "starting_structure": "a calculated one from the Materials Project", "before_relaxation": {"space_group": "Pm-3m", "cell": {"a": 4.137}, "sites": [["Ca", "1a", 0, 0, 0], ["Zr", "1b", 0.5, 0.5, 0.5], ["O", "3c", 0, 0.5, 0.5]]}}, "notes_on_the_results": {"notes": ["Relaxed CaZrO₃: space group Pm-3m, 5 atoms in the primitive cell, 13.43 Å³ per atom, 4.44 g/cm³", "Neighbours: Ca has 12 O at 2.87 Å [CaO₁₂ cuboctahedron]. Zr has 6 O at 2.03 Å [ZrO₆ octahedron]. O has 2 Zr at 2.03 Å (180° apart) and 4 Ca at 2.87 Å. The shortest Ca–Zr distance is 3.52 Å.", "Formation energy: −3.441 eV per atom, from fcc Ca (space group Fm-3m), ω-Zr (space group P6/mmm; LDA puts this form 15 meV per atom lower than hcp Zr) and O₂ molecules.", "Magnetism: no moments survive from a start with parallel spins.", "Band gap (LDA): 3.29 eV, indirect, from R to Γ. The least direct gap is 3.53 eV, at Γ."], "on_the_method": {"caveats": ["At room temperature the crystal is orthorhombic, so a measurement may be of that form and not of this one."]}}, "run_times": {"this_calculation": ["The learned potential PET-MAD, first guess at the structure, which DFT may not use (5 atoms): 21 s on 4 vCPUs (AMD EPYC).", "LDA single point, 2 runs (5 atoms): 5 s (128 k-points, spin-polarised) and 6 s (9×9×9 k-mesh) on 4 vCPUs (Intel Xeon).", "LDA relaxation (5 atoms, 128 k-points, 5 steps): 10 s on 4 vCPUs (Intel Xeon).", "LDA single point with band energies, 2 runs (5 atoms, 128 k-points): 4 s (bands at 4 k-points) and 6 s (bands at 49 k-points) on 4 vCPUs (Intel Xeon).", "Together these used 3.5 vCPU-minutes."]}}